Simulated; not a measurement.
{"formula": "PdPt5Bi", "space_group": "P4/mmm", "property": "relaxed structure and formation energy", "method": {"name": "r²SCAN", "program": "dft", "known_error": "On alloys and other crystals with few anions or none in our tests, it missed measured formation enthalpies by 0.05 eV per atom and volumes by 1.5% on average. Its competing phases and elements may have used any of our builds. Put on one zero, their energies agreed within 0.13 meV per atom in nine of ten, but about one magnetic run in fifty ended in another state."}, "notes": ["A learned potential took the relaxation's first steps, and DFT finished it. No distortion of lower symmetry was looked for, except any that an order of spins or orbitals brings, so the crystal may be unstable against one.", "The values with spin–orbit coupling rest on a further run, with no atom moved. All the others leave it out. In our tests on four compounds of Pb, formation energies lay 0.12 eV per atom below measured enthalpies on average without the coupling, and 0.03 below with it.", "The hull is built from a list of measured and predicted phases of these elements, in the same method. Most of those were relaxed by a learned potential and then loosely by DFT, which in a few left the potential's cell as it was.", "In our tests the cohesive energies of 22 transition metals missed by 0.4 eV per atom on average, and a compound carries its elements' errors in proportion.", "Without spin–orbit coupling, which lowers free atoms of Tl, Pb, Bi and Po, the cohesive energy is too high.", "The states at the Fermi level are averaged over about 0.1 eV.", "A label such as Pt1 counts that element's sites, in the structure's order.", "The formation energy is relative to fcc Pd (ferromagnetic in r²SCAN, unlike the real metal; the moments lower that metal by about 10 meV per Pd atom), fcc Pt and rhombohedral Bi.", "Our list of phases has no other structure of this formula, so none was compared."], "values": {"formation_energy_eV_per_atom": -0.043, "energy_above_hull_meV_per_atom": 56, "cohesive_energy_eV_per_atom": 5.01, "band_gap_eV": 0.0, "states_at_fermi_level_per_eV_per_atom": 0.87, "unenhanced_sommerfeld_coefficient_mJ_per_K2_per_mol_of_atoms": 2.06, "density_g_per_cm3": 17.38, "volume_Å3_per_atom": 17.62, "magnetic_order": "none", "formation_energy_with_spin_orbit_eV_per_atom": 0.01, "band_gap_with_spin_orbit_eV": 0.0, "states_at_fermi_level_with_spin_orbit_per_eV_per_atom": 0.88, "dimensions_of_bonding": 3, "is_polar": false, "nearest_neighbours_Å": {"Pd–Pt": 2.74, "Pt–Pt": 2.74, "Pt–Bi": 2.83}, "neighbours": {"Pd": "12 Pt (4 at 2.74 and 8 at 2.81 Å) [cuboctahedron]", "Pt1": "4 Pd at 2.74 Å and 8 Pt at 2.81 Å [cuboctahedron]", "Pt2": "6 Pt (4 at 2.74 and 2 at 2.81 Å), 2 Pd at 2.81 Å and 2 Bi at 2.83 Å", "Bi": "8 Pt at 2.83 Å"}, "shortest_distances_of_other_pairs_Å": {"Pd–Pd": 3.88, "Bi–Bi": 3.88}, "lowest_mixture_of_other_formulas": [{"formula": "Pt", "share_of_atoms": 0.629}, {"formula": "Pd5Bi2", "space_group": "C2/m", "share_of_atoms": 0.2, "formation_energy_eV_per_atom": -0.256, "structure_is_from": "the Materials Project"}, {"formula": "PtBi", "space_group": "P6_3/mmc", "share_of_atoms": 0.171, "formation_energy_eV_per_atom": -0.277, "structure_is_from": "the Materials Project"}], "energy_above_that_mixture_meV_per_atom": 56}, "structure": {"cell": {"a": 3.878, "c": 8.2}, "sites": [["Pd", "1a", 0, 0, 0], ["Pt", "1c", 0.5, 0.5, 0], ["Pt", "4i", 0, 0.5, 0.2482], ["Bi", "1d", 0.5, 0.5, 0.5]], "relaxed_in": "r²SCAN", "before_relaxation": {"source": "a calculated one from the Alexandria database", "space_group": "P4/mmm", "cell": {"a": 3.908, "c": 8.296}, "sites": [["Pd", "1a", 0, 0, 0], ["Pt", "1c", 0.5, 0.5, 0], ["Pt", "4i", 0, 0.5, 0.2467], ["Bi", "1d", 0.5, 0.5, 0.5]]}}, "notes_on_the_results": {"notes": ["No lower state came from starting with parallel or opposed spins."]}, "run_times": {"relaxation_and_ground_state": ["The learned potential PET-MAD, first guess at the structure, which DFT may not use (7 atoms): 12 s on 4 vCPUs (AMD EPYC).", "r²SCAN single point, 11 runs: from 6 s (7 atoms, 300 k-points, light settings) to 38 s (14 atoms, 196 k-points, spin-polarised, light settings) on 4 vCPUs (Intel Xeon), summing to 3.2 min.", "r²SCAN single point (14 atoms, 150 k-points, spin-polarised, light settings): 8 s on 16 vCPUs (AMD EPYC).", "r²SCAN relaxation (7 atoms, 294 k-points, 5 steps): 17 s on 4 vCPUs (Intel Xeon).", "r²SCAN single point with band energies (7 atoms, 384 k-points, bands at 178 k-points): 12 s on 4 vCPUs (Intel Xeon).", "r²SCAN single point with density of states (7 atoms, 144 k-points, 1,152-point k-mesh for the density of states): 17 s on 4 vCPUs (Intel Xeon).", "r²SCAN+SOC single point with density of states (7 atoms, 144 k-points, 1,152-point k-mesh for the density of states): 19 s on 16 vCPUs (Intel Xeon).", "Together these used 24 vCPU-minutes."]}}